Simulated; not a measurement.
{"formula": "Sc2Te3", "space_group": "P2_1/m", "property": "Seebeck coefficient against doping and temperature", "of": {"carriers": "holes"}, "method": {"name": "Boltzmann equation at a constant relaxation time, on HSE06's bands with spin–orbit coupling, as our own script fitted them to its levels and r²SCAN's", "program": "The DFT code and BoltzTraP2 26.3.1", "known_error": "In our tests on 16 doped crystals with gaps under 1 eV in r²SCAN, it missed 66 measured coefficients by 20 μV/K in the median, and nine in ten by under 70. Our checks add no k-points between the lines that a note describes, so a value can occasionally be off by several times what they show, above all where many bands cross near an edge, as in a supercell."}, "notes": ["The undoped values hang on the gap, and the coefficient above all on the assumption that electrons and holes have the same relaxation time. At 300 K they hold only for a perfect crystal, since a real one's defects can outnumber so few carriers.", "Each mass is that of one parabolic band with as many holes and the same conductivity or Seebeck coefficient. Those are of the holes alone, and count the undoped crystal's own among them.", "The values without an axis are for grains of all orientations side by side. In so low a symmetry the axes are the conductivity's principal ones, which are found anew at each doping and temperature.", "While one sign of carrier conducts, the coefficient depends on how the relaxation time changes with energy, and not on its length. The second set of values has scattering in proportion to the density of states, which in doped crystals missed measurements by more, nearly always falling short, and sometimes had the wrong sign.", "The highest power factor is sought among the dopings of 10¹⁷ to 10²¹ per cm³ that give the coefficient the carriers' own sign, and leave the Fermi level within 0.5 eV of the gap.", "Doping only moves the Fermi level in the static crystal's bands, which is crude at 10²¹ per cm³. Phonon drag and polarons are left out, and whether the crystal can be so doped or so heated isn't calculated.", "The remaining notes are on the crystal's structure and ground state.", "The ground state's two gaps alone don't show whether spin–orbit coupling has inverted the bands.", "With spin–orbit coupling a gap in r²SCAN+rVV10 is usually too narrow, unless the bands are inverted, so it needn't be nearer the real one than the gap without."], "caution": "The crystal's structure or ground state is in some doubt; see the notes after the results.", "structure": {"cell": {"a": 7.201, "b": 4.113, "c": 10.368, "beta": 102.78}, "sites": [["Sc", "2e", 0.1324, 0.25, 0.1464], ["Sc", "2e", 0.2701, 0.25, 0.5102], ["Te", "2e", 0.5217, 0.25, 0.3256], ["Te", "2e", 0.748, 0.25, 0.0043], ["Te", "2e", 0.9657, 0.25, 0.6608]], "relaxed_in": "r²SCAN+rVV10", "starting_structure": "a calculated one from the Alexandria database"}, "values": {"net_doping_per_cm3": [1e+18, 1e+19, 1e+20, 1e+21], "seebeck_coefficient_microvolt_per_K": {"300 K": [394, 216, 74, null], "600 K": [452, 307, 132, null], "900 K": [143, 306, 176, null]}, "seebeck_coefficient_with_scattering_by_density_of_states_microvolt_per_K": {"300 K": [295, 136, 45, null], "600 K": [413, 236, 86, null], "900 K": [320, 279, 120, null]}, "seebeck_coefficient_by_axis_microvolt_per_K": {"best conducting": {"300 K": [null, 222, 73, null], "600 K": [474, 308, 131, null], "900 K": [34, 328, 174, null]}, "second": {"300 K": [null, 198, 75, null], "600 K": [425, 300, 134, null], "900 K": [99, 280, 179, null]}, "third": {"300 K": [417, 230, 74, null], "600 K": [453, 312, 133, null], "900 K": [361, 308, 175, null]}}, "conductivity_over_relaxation_time_1e18_per_ohm_m_s": {"300 K": [0.083, 0.8, 7.5, null], "600 K": [0.083, 0.75, 7.1, null], "900 K": [0.38, 0.8, 6.7, null]}, "conductivity_over_relaxation_time_by_axis_1e18_per_ohm_m_s": {"best conducting": {"300 K": [0.094, 0.89, 8.6, null], "600 K": [0.093, 0.86, 8.1, null], "900 K": [0.43, 0.89, 7.6, null]}, "second": {"300 K": [0.09, 0.83, 7.0, null], "600 K": [0.084, 0.74, 6.8, null], "900 K": [0.41, 0.8, 6.4, null]}, "third": {"300 K": [0.064, 0.66, 6.8, null], "600 K": [0.073, 0.66, 6.4, null], "900 K": [0.29, 0.72, 6.0, null]}}, "undoped_seebeck_coefficient_microvolt_per_K": {"300 K": 254, "600 K": 124, "900 K": 87}, "undoped_seebeck_coefficient_with_scattering_by_density_of_states_microvolt_per_K": {"300 K": 842, "600 K": 450, "900 K": 315}, "undoped_seebeck_coefficient_by_axis_microvolt_per_K": {"best conducting": {"300 K": null, "600 K": -2, "900 K": -32}, "second": {"300 K": null, "600 K": 27, "900 K": 26}, "third": {"300 K": 697, "600 K": 470, "900 K": 370}}, "undoped_conductivity_over_relaxation_time_1e18_per_ohm_m_s": {"300 K": 4.1e-05, "600 K": 0.031, "900 K": 0.36}, "undoped_conductivity_over_relaxation_time_by_axis_1e18_per_ohm_m_s": {"best conducting": {"300 K": 4.7e-05, "600 K": 0.035, "900 K": 0.42}, "second": {"300 K": 4.7e-05, "600 K": 0.035, "900 K": 0.4}, "third": {"300 K": 2.9e-05, "600 K": 0.023, "900 K": 0.26}}, "undoped_carriers_of_each_sign_per_cm3": {"300 K": 320000000000000.0, "600 K": 2.6e+17, "900 K": 3.3e+18}, "fermi_level_below_the_valence_band_top_eV": {"300 K": [-0.04, 0.03, 0.15, null], "600 K": [-0.15, -0.03, 0.14, null], "900 K": [-0.19, -0.1, 0.1, null]}, "conductivity_mass_in_electron_masses": {"300 K": [0.34, 0.35, 0.38, null], "600 K": [0.37, 0.37, 0.4, null], "900 K": [0.4, 0.4, 0.42, null]}, "seebeck_mass_in_electron_masses": {"300 K": [0.46, 0.51, 0.55, null], "600 K": [0.53, 0.54, 0.55, null], "900 K": [0.55, 0.55, 0.56, null]}, "highest_power_factor_over_relaxation_time_1e10_W_per_m_K2_s": {"300 K": 4.8, "600 K": 12, "900 K": 21}, "doping_at_that_power_factor_per_cm3": {"300 K": 4e+19, "600 K": 9e+19, "900 K": 2e+20}, "seebeck_coefficient_at_that_power_factor_microvolt_per_K": {"300 K": 125, "600 K": 143, "900 K": 147}, "gap_of_these_bands_eV": 0.56}, "ground_state": {"method": "r²SCAN+rVV10", "program": "dft", "energy_above_hull_meV_per_atom": 15, "magnetic_order": "none"}, "notes_on_the_results": {"notes": ["The bands are r²SCAN's, corrected by a fit to HSE06's own levels at 36 k-points. Near the edges the fit misses a point that is left out of it by about 4 meV, on average.", "The bands have a gap of 0.56 eV, against a gap of 0.21 eV in r²SCAN with spin–orbit coupling. HSE06 was made self-consistent on a thin k-mesh, which can widen a narrow gap by about 0.05 eV.", "Within 0.3 eV of their top, the valence bands have maxima at Γ (one valley) and at Γ (one valley, 0.04 eV lower).", "The sums count the calculated bands' states within 1.2 eV of the band edges, with BoltzTraP2's limit on the Fermi function's argument (fd._FD_XMAX) set to 60. For the second set, our script finds the mean squared velocity at each energy in bins of 0.005 meV, on up to eight randomly shifted k-meshes.", "BoltzTraP2 interpolated the bands from 1,409 k-points that symmetry leaves distinct, and misses further points near the edges by about 1 meV. The crystal's lattice planes lie up to 10.1 Å apart, so each k-point near a band edge was put on a line of 16 across the zone, at right angles to those planes. As a check, the sums were repeated with lines of half as many, and with a Fourier series that is smoother from one line to the next, each time with other random shifts. That changes the given tables of Seebeck coefficients and conductivities by 4% or less, with a coefficient's size taken as at least 86 μV/K and at most 500. Any that it changes by over 5%, or doesn't give, is null, as is an axis's coefficient wherever its conductivity is. So is any mass or power factor that rests on one, or itself changes by over 10%, or whose best doping isn't settled.", "The undoped crystal's own electrons and holes change the coefficient by 10 μV/K or more up to 10¹⁸ per cm³ at 600 K and up to 10¹⁹ at 900 K, and the second set's often at heavier doping and lower temperature too. Those values hang on the gap, and on giving electrons and holes the same relaxation time.", "A Seebeck coefficient is also null where the Fermi level would lie over 0.5 eV beyond the gap, which wasn't calculated.", "The remaining notes are on the crystal's structure and ground state.", "The crystal lies 15 meV per atom above another structure of this formula, a measured one (COD 9008008) in space group Fddd.", "In r²SCAN+rVV10, a gap as narrow as this crystal's is often half the real one, or less."]}, "run_times": {"this_property": ["r²SCAN single point, 2 runs (10 atoms): 8 s (36 k-points) and 15 s (120 k-points) on 4 vCPUs (AMD EPYC).", "r²SCAN single point with band energies (10 atoms, 80 k-points, bands at 151 k-points): 14 s on 16 vCPUs (AMD EPYC).", "r²SCAN single point with band energies (10 atoms, 80 k-points, bands at 27 k-points): 15 s on 4 vCPUs (AMD EPYC).", "r²SCAN+SOC single point with band energies, 7 runs (10 atoms, 60 k-points): from 23 s (bands at 6 k-points) to 1.9 min (bands at 85 k-points) on 16 vCPUs (Intel Xeon), summing to 7.6 min.", "Gaussian-process model of a hybrid's correction to the bands, 3 runs: 1 to 2 s each on 4 vCPUs (Intel Xeon), summing to 5 s.", "HSE06+SOC single point with band energies, 2 runs (10 atoms, 12 k-points, light settings): 82 s (bands at 12 k-points) and 3.4 min (bands at 18 k-points) on 16 vCPUs.", "r²SCAN+SOC single point with band energies, 10 runs (10 atoms, 60 k-points): from 53 s (bands at 101 k-points) to 1.9 min (bands at 100 k-points) on 16 vCPUs (Intel Xeon), summing to 13 min.", "BoltzTraP2, band interpolation and Boltzmann transport, 3 runs (10 atoms, 9 bands): from 10 s (710 irreducible k-points) to 24 s (1,409 irreducible k-points) on 4 vCPUs (AMD EPYC), summing to 58 s.", "BoltzTraP2, band interpolation and search for valleys (10 atoms, 9 bands, 412 irreducible k-points): 3 s on 4 vCPUs (AMD EPYC).", "Together these used 7.0 vCPU-hours."]}}